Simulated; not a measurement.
{"formula": "Y4GaSe3", "space_group": "Cmmm", "property": "optical response and colour of a metal", "method": {"name": "r²SCAN", "program": "dft", "known_error": "In our tests on 21 metals, its reflectance near 633 nm missed the measured one by 4 percentage points in the median, but by 19 to 28 in copper, TiN and AuAl₂, and in an earlier test by 38 in VN."}, "notes": ["The spectrum is that of independent particles, without local fields or spin–orbit coupling. The free electrons' damping isn't calculated, but taken as 0.1 eV. The transitions between bands are smeared by 0.1 eV, and their lifetimes, which would smooth peaks and dips, are left out.", "A reflectance is a flat surface's at normal incidence, and the colour is that of its mirror reflection in daylight. They and ε are means over polarisations. The film is free-standing and has that mean ε, and the sunlight is AM1.5G. The sphere is far smaller than the wavelength, and a value for a range is a mean over photon energy.", "The lowest plasmon is taken as the first energy at which ε₁ rises through zero with an ε₂ under 2, or under 5 if that zero is sharp. The strongest peak of energy loss can lie far higher. Over 8 eV ε₁ often grazes zero, so the plasmon can be many eV wide, and another zero could have counted. Its energy hasn't been tested against measurement."], "caution": "The crystal's structure or ground state is in some doubt; see the notes after the results.", "structure": {"cell": {"a": 8.304, "b": 11.665, "c": 4.065}, "sites": [["Y", "4g", 0.2587, 0, 0], ["Y", "4j", 0, 0.2582, 0.5], ["Ga", "2c", 0.5, 0, 0.5], ["Se", "2d", 0, 0, 0.5], ["Se", "4e", 0.25, 0.25, 0]], "relaxed_in": "r²SCAN", "starting_structure": "a calculated one from the Alexandria database"}, "values": {"unscreened_plasma_energy_of_free_electrons_eV": 3.63, "least_unscreened_plasma_energy_over_polarisations_eV": 3.43, "polarisation_of_plasmon_and_onset": "none, as they are those of the mean ε", "lowest_plasmon_eV": 15.93, "interband_onset_eV": null, "reflectance_percent": {"450 nm": 29, "550 nm": 33, "633 nm": 39, "650 nm": 40}, "permittivity_at_633_nm": {"ε1": 0.53, "ε2": 8.4}, "interband_ε2": {"0.5 eV": 12, "0.75 eV": 14, "1 eV": 15, "1.25 eV": 14, "1.5 eV": 11, "2 eV": 7.9, "3 eV": 5.8, "5 eV": 5.8}, "colour_CIELAB": {"L*": 64, "a*": 3, "b*": 5, "C*": 6}, "sunlight_absorbed_by_an_opaque_piece_percent": 57, "daylight_through_a_10_nm_film_percent": 50, "width_of_hyperbolic_range_eV": 0.0, "absorption_of_a_small_sphere_in_water_um2_per_um3": {"400 to 700 nm": 23, "700 to 1350 nm": 11}, "mean_interband_ε2_from_800_to_2500_nm": 14}, "ground_state": {"method": "r²SCAN", "program": "dft", "energy_above_hull_meV_per_atom": 16, "magnetic_order": "none"}, "notes_on_the_results": {"notes": ["The free electrons' plasma energy is 3.63 eV (3.4 along a, 3.8 along b and 3.7 along c). The mean ε₁ first rises through zero at 1.00 eV, but with an ε₂ of 16 that is too damped to count as a plasmon. The lowest zero that is sharp, or has little loss, is the plasmon at 15.93 eV.", "Up to 8 eV, the mean ε₂ of the transitions between bands has local peaks of 16 at 1.1 eV and 7.4 at 5.6 eV. It is already over 1 at 0.3 eV, the lowest energy that is looked at, so no onset is given. A clear window, in which it stays under 1 just above the plasmon, is looked for only where the plasmon lies under 5 eV.", "At 633 nm, by axis, ε is 1.3 + 8.9i along a, 1.2 + 9.0i along b and −0.96 + 7.4i along c. Depending on the polarisation, it reflects 38% along a, 38% along b and 40% along c, a contrast of 3 points by the unrounded values.", "The absorption of a small sphere of it in water has no strong, clear peak between 0.5 and 5 eV. The sphere's plasmon needs ε₁ near −3.5 and a small ε₂.", "From 1.42 eV to 2.09 eV, ε₁ is negative for one polarisation and positive for another, and that is the widest of several such stretches. But to count as hyperbolic it has to be larger in size than ε₂ in both, and no such range is 0.05 eV wide. Within that stretch it comes nearest at 1.78 eV, where ε is 1.6 + 9.6i along a, 1.6 + 10i along b and −1.5 + 8.8i along c.", "The remaining notes are on the crystal's structure and ground state.", "Another structure of this formula, one from Alexandria in space group Pm-3m, lies 12 meV per atom below the crystal."]}, "run_times": {"this_property": ["r²SCAN single point with independent-particle optics (8 atoms, 324 k-points, 129 bands, k·p interpolation between the k-points): 93 s on 4 vCPUs (AMD EPYC)."]}}